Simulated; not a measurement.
{"material": "amorphous SiO₂/largely crystalline HfO₂ with an oxide layer of 75% Cs and 25% Mg", "family": "dipole layers between amorphous silica and largely crystalline hafnia", "design": {"dopant": "Cs", "codopant": "Mg", "share": 25}, "added_cations_1e14_per_cm2": {"Cs": 5.44, "Mg": 1.81}, "method": "Learned potentials made this structure. NEP89 quenched the two films, and PET-MAD relaxed them, and then, with every mass set to 25 u, melted the middle of the stack at 5000 K, held it at 3200 K for 4.5 ps, cooled it to 1400 K in 9 ps and then to 100 K, and relaxed it. r²SCAN at 500 eV (PAW, Γ point, dipole correction) then relaxed it for up to 12 steps, towards 0.12 eV/Å. Atoms tagged 0 stayed where the potentials put them, and those tagged 2 moved as one body. The undoped stacks' and crystalline oxides' values were calculated beforehand in the DFT code, with the same PAW files. A threshold shift is the vacuum step of a blank, which is the same stack with a layer of HfO₂, less this stack's.", "check_against_measurements": "This method missed its check: for six elements, differences between mean shifts were 0.32 V off, where 0.25 was allowed and predicting no change gives 0.44. That supports a large change's direction, and not its size. The other quantities are unchecked. No measured shift was compared for Cs.", "limits": "There is no silicon channel, gate metal or fixed charge, and the layer was put at the interface by hand. The potentials have no explicit long-range electrostatics. PET-MAD's energies favour large dipoles more than r²SCAN's do, so it probably exaggerates differences between layers. The slab's free faces can set its gap. The melt's height is fixed by an assumed volume for each oxide, which the added thickness mostly repeats.", "note": "This is one small glass. Its step scatters from glass to glass by 0.6 to 1.2 V, depending on the layer, so only the mean of many is a prediction. A state's shares are as the DFT code divides it among the atoms, and another division would give other shares.", "zero_of_the_shifts": "The blank only adds HfO₂ to HfO₂, which should shift nothing, yet its vacuum step lies 0.26 ± 0.05 V from that of the stack with no layer, for an unknown cause. So the zero of these shifts is unsure by about that much, and those from the blank were mostly more negative than the measured ones.", "threshold_shift_of_all_cells_V": {"mean": -1.752, "standard_error": 0.116, "cells": 122, "mean_from_the_stack_with_no_layer": -1.481}, "r2SCAN": {"vacuum_step_hafnia_less_silica_eV": -1.293, "slab_gap_eV": 3.779, "highest_filled_state_shares": {"Si": 0.04, "O": 0.95, "Hf": 0.0, "Mg": 0.0, "Cs": 0.0}, "lowest_empty_state_shares": {"Si": 0.0, "O": 0.45, "Hf": 0.53, "Mg": 0.0, "Cs": 0.02}, "threshold_shift_V": -0.247, "largest_force_left_eV_per_angstrom": 0.081, "dopants": {"Cs": {"effective_coordination_number": 6.78, "oxygen_bond_angstrom": 3.146, "share_of_its_oxygens_on_Si": 0.52, "share_of_its_oxygens_on_Hf": 0.52}, "Mg": {"effective_coordination_number": 4.43, "oxygen_bond_angstrom": 2.03, "share_of_its_oxygens_on_Si": 0.44, "share_of_its_oxygens_on_Hf": 0.56}}, "Si_O_Si_bridges": 46, "oxygens_on_one_Si": 5, "O_O_bonds": 0}, "structure_from_the_learned_potentials": {"cell_angstrom": [10.5, 10.5, 30.0], "elements": "Si O Si O O O O Si Si Si O Si Si O O O O O Si O O O Si Si O O Si O O Si Si O Si O O O O O Si O O Si O O O O O Si Si O O O O Si Si O O O O O O Si Si O O O O Si O Si O O O Hf Hf O Hf Hf O Hf Hf O O O O O O O O O Hf Hf Hf O O O O O O O Hf Hf Hf Hf O O O O Hf O O O Hf O O Hf O O O O O Hf O O O O O Hf O O O O Hf O Hf Hf Hf Hf O O O O O Hf Mg O O Cs Cs Cs Cs O Cs Cs O Mg O", "tags": "1111100100001101100111010101011000010011100001010010110000011100101110112221112112112111112221111212111212121111121222121121221211121111121112211111111111111", "positions_angstrom": [[6.351, 6.973, 9.536], [9.383, 9.615, 12.365], [1.718, 4.171, 10.635], [3.451, 1.298, 12.119], [7.269, 0.233, 9.839], [4.228, 0.771, 5.99], [3.615, 0.023, 8.344], [0.564, 6.694, 10.018], [8.544, 1.323, 6.106], [1.654, 8.799, 6.61], [7.317, 7.693, 6.087], [6.32, 3.353, 6.142], [9.816, 8.02, 12.481], [7.165, 2.678, 10.142], [10.498, 6.438, 8.531], [0.528, 5.27, 10.858], [0.422, 7.618, 13.52], [3.289, 8.769, 6.441], [4.272, 9.977, 6.959], [6.577, 8.525, 9.767], [0.786, 0.816, 12.358], [8.417, 7.234, 12.919], [1.027, 1.058, 5.821], [5.836, 2.995, 9.218], [3.034, 5.487, 8.007], [4.619, 2.043, 9.8], [7.544, 6.204, 6.73], [10.191, 7.703, 10.897], [8.376, 9.32, 7.97], [3.809, 0.886, 10.563], [7.251, 2.013, 11.64], [3.107, 3.1, 7.116], [0.102, 6.146, 6.951], [7.594, 2.522, 5.557], [7.888, 10.376, 5.69], [8.86, 1.693, 11.967], [9.104, 5.886, 6.422], [1.35, 9.315, 8.152], [2.037, 1.813, 12.718], [9.835, 0.258, 9.951], [2.141, 7.114, 9.888], [2.081, 4.222, 7.651], [1.308, 1.248, 7.427], [0.946, 4.78, 6.644], [2.177, 1.953, 5.043], [1.617, 3.201, 11.92], [8.712, 1.345, 7.75], [6.284, 9.783, 10.861], [7.343, 9.203, 6.69], [6.665, 4.953, 6.149], [6.445, 0.641, 11.991], [1.139, 9.95, 5.563], [4.642, 10.006, 10.652], [3.379, 6.076, 9.482], [8.544, 0.18, 8.874], [5.803, 9.532, 7.082], [6.145, 2.661, 7.62], [0.892, 7.412, 6.302], [7.179, 6.339, 8.308], [6.787, 3.22, 12.614], [1.511, 3.651, 9.102], [9.876, 0.466, 11.593], [2.012, 0.276, 8.538], [4.918, 3.121, 5.305], [3.153, 4.952, 10.689], [10.025, 1.533, 5.461], [2.203, 0.779, 10.055], [6.872, 7.141, 12.374], [5.472, 4.479, 9.636], [3.613, 2.255, 5.816], [4.714, 6.929, 9.524], [6.351, 8.675, 12.208], [1.986, 9.667, 23.108], [8.992, 7.995, 24.238], [0.253, 5.559, 22.63], [0.206, 6.471, 18.459], [8.944, 2.618, 22.011], [9.714, 1.687, 17.564], [9.002, 4.569, 23.136], [3.959, 9.084, 17.26], [5.025, 7.985, 20.619], [7.243, 6.75, 24.366], [2.299, 2.055, 14.305], [7.229, 3.728, 21.401], [5.491, 1.603, 23.813], [3.025, 9.898, 15.696], [7.234, 1.321, 21.937], [5.673, 9.917, 19.871], [3.785, 3.751, 21.495], [3.294, 9.043, 20.379], [3.734, 0.268, 23.645], [7.235, 0.267, 23.657], [5.49, 8.004, 24.232], [2.661, 7.73, 17.977], [3.818, 1.19, 21.881], [3.396, 0.295, 18.035], [5.889, 9.436, 16.874], [3.745, 9.19, 24.948], [8.873, 2.006, 19.919], [8.993, 1.599, 23.829], [9.886, 10.478, 20.08], [2.332, 1.244, 16.209], [3.927, 0.48, 19.961], [3.753, 5.562, 22.628], [3.262, 2.85, 17.179], [1.992, 1.603, 23.811], [8.276, 9.199, 20.339], [1.982, 7.096, 22.432], [7.222, 3.13, 19.14], [2.557, 2.146, 19.967], [0.532, 0.732, 18.724], [5.473, 7.592, 18.747], [2.044, 2.703, 21.955], [5.503, 4.576, 23.125], [8.486, 4.738, 19.164], [0.232, 0.265, 23.656], [5.484, 7.095, 22.426], [3.743, 6.748, 24.369], [5.328, 2.187, 19.894], [0.238, 9.185, 24.957], [0.11, 3.481, 17.582], [7.094, 9.233, 18.492], [7.232, 9.188, 24.957], [5.626, 4.425, 18.6], [2.002, 4.573, 23.127], [0.243, 6.744, 24.375], [7.194, 6.493, 20.748], [7.258, 5.56, 22.628], [0.268, 3.618, 21.358], [8.636, 10.418, 18.022], [6.988, 6.316, 10.913], [5.492, 9.668, 23.096], [3.696, 3.59, 19.022], [0.334, 8.655, 20.103], [0.074, 4.636, 19.166], [9.078, 7.351, 20.174], [5.547, 2.666, 22.067], [1.989, 7.999, 24.237], [2.207, 4.915, 19.184], [0.222, 6.117, 20.76], [0.13, 1.022, 21.741], [8.996, 7.092, 22.43], [8.986, 9.663, 23.111], [1.903, 7.235, 19.787], [5.966, 4.683, 11.57], [3.708, 6.433, 20.69], [5.934, 6.098, 13.145], [3.181, 8.343, 12.708], [9.552, 4.397, 13.341], [5.762, 3.796, 15.334], [10.49, 8.527, 16.424], [0.381, 1.087, 16.059], [1.91, 5.315, 16.073], [7.419, 10.424, 14.625], [8.093, 7.496, 18.361], [6.761, 6.055, 18.851], [7.776, 2.489, 17.385]]}, "structure_after_r2SCAN": {"cell_angstrom": [10.5, 10.5, 30.0], "elements": "Si O Si O O O O Si Si Si O Si Si O O O O O Si O O O Si Si O O Si O O Si Si O Si O O O O O Si O O Si O O O O O Si Si O O O O Si Si O O O O O O Si Si O O O O Si O Si O O O Hf Hf O Hf Hf O Hf Hf O O O O O O O O O Hf Hf Hf O O O O O O O Hf Hf Hf Hf O O O O Hf O O O Hf O O Hf O O O O O Hf O O O O O Hf O O O O Hf O Hf Hf Hf Hf O O O O O Hf Mg O O Cs Cs Cs Cs O Cs Cs O Mg O", "tags": "1111100100001101100111010101011000010011100001010010110000011100101110112221112112112111112221111212111212121111121222121121221211121111121112211111111111111", "positions_angstrom": [[6.314, 7.012, 9.495], [9.298, 9.626, 12.353], [1.633, 4.216, 10.6], [3.364, 1.39, 12.142], [7.259, 0.243, 9.82], [4.228, 0.771, 5.99], [3.615, 0.023, 8.344], [0.531, 6.74, 10.012], [8.544, 1.323, 6.106], [1.654, 8.799, 6.61], [7.317, 7.693, 6.087], [6.32, 3.353, 6.142], [9.746, 8.034, 12.412], [7.173, 2.706, 10.056], [10.498, 6.438, 8.531], [0.474, 5.331, 10.857], [0.39, 7.622, 13.407], [3.289, 8.769, 6.441], [4.272, 9.977, 6.959], [6.47, 8.576, 9.687], [0.731, 0.786, 12.301], [8.357, 7.259, 12.893], [1.027, 1.058, 5.821], [5.811, 3.021, 9.197], [3.034, 5.487, 8.007], [4.6, 2.078, 9.809], [7.544, 6.204, 6.73], [10.108, 7.762, 10.824], [8.376, 9.32, 7.97], [3.764, 0.953, 10.595], [7.205, 2.067, 11.555], [3.107, 3.1, 7.116], [0.102, 6.146, 6.951], [7.594, 2.522, 5.557], [7.888, 10.376, 5.69], [8.787, 1.695, 11.923], [9.104, 5.886, 6.422], [1.35, 9.315, 8.152], [1.893, 1.871, 12.672], [9.818, 0.251, 9.944], [2.112, 7.148, 9.891], [2.081, 4.222, 7.651], [1.308, 1.248, 7.427], [0.946, 4.78, 6.644], [2.177, 1.953, 5.043], [1.471, 3.204, 11.821], [8.712, 1.345, 7.75], [6.212, 9.831, 10.799], [7.343, 9.203, 6.69], [6.665, 4.953, 6.149], [6.323, 0.739, 11.88], [1.139, 9.95, 5.563], [4.557, 10.045, 10.665], [3.335, 6.094, 9.484], [8.544, 0.18, 8.874], [5.803, 9.532, 7.082], [6.145, 2.661, 7.62], [0.892, 7.412, 6.302], [7.179, 6.339, 8.308], [6.725, 3.275, 12.517], [1.46, 3.678, 9.077], [9.807, 0.469, 11.579], [2.012, 0.276, 8.538], [4.918, 3.121, 5.305], [3.089, 4.967, 10.681], [10.025, 1.533, 5.461], [2.186, 0.822, 10.039], [6.82, 7.207, 12.328], [5.444, 4.504, 9.611], [3.613, 2.255, 5.816], [4.68, 6.928, 9.527], [6.343, 8.753, 12.142], [1.328, 10.112, 22.6], [8.334, 8.44, 23.73], [-0.405, 6.004, 22.122], [-0.491, 6.923, 17.982], [8.297, 3.046, 21.484], [9.006, 2.224, 16.954], [8.344, 5.014, 22.628], [3.345, 9.489, 16.918], [4.452, 8.346, 20.076], [6.585, 7.195, 23.858], [2.009, 2.258, 14.226], [6.585, 4.193, 20.881], [4.832, 2.048, 23.305], [2.201, 10.226, 15.49], [6.58, 1.785, 21.429], [5.107, 10.308, 19.436], [3.129, 4.201, 20.987], [2.724, 9.455, 19.881], [3.075, 0.713, 23.137], [6.576, 0.712, 23.149], [4.832, 8.449, 23.724], [2.032, 8.092, 17.544], [3.186, 1.668, 21.414], [2.836, 0.739, 17.666], [5.25, 9.985, 16.444], [3.087, 9.635, 24.44], [8.287, 2.495, 19.372], [8.335, 2.044, 23.32], [9.368, 10.964, 19.412], [1.517, 1.576, 16.124], [3.368, 0.895, 19.551], [3.095, 6.007, 22.12], [2.522, 3.251, 16.882], [1.334, 2.048, 23.302], [7.759, 9.743, 19.83], [1.323, 7.542, 21.924], [6.541, 3.596, 18.644], [1.892, 2.546, 19.537], [0.042, 1.211, 17.936], [4.818, 8.03, 18.158], [1.374, 3.139, 21.458], [4.845, 5.021, 22.617], [7.781, 5.212, 18.612], [-0.426, 0.71, 23.148], [4.825, 7.541, 21.918], [3.084, 7.193, 23.861], [4.701, 2.618, 19.437], [-0.42, 9.63, 24.449], [-0.569, 3.987, 17.047], [6.491, 9.746, 18.006], [6.574, 9.633, 24.449], [4.954, 4.862, 18.136], [1.344, 5.018, 22.619], [-0.415, 7.19, 23.867], [6.498, 7.023, 20.207], [6.6, 6.005, 22.12], [-0.397, 4.081, 20.856], [8.085, 10.901, 17.556], [6.972, 6.39, 10.872], [4.834, 10.113, 22.588], [3.018, 4.05, 18.63], [-0.241, 9.142, 19.517], [-0.622, 5.096, 18.659], [8.451, 7.865, 19.668], [4.9, 3.125, 21.58], [1.331, 8.444, 23.729], [1.5, 5.362, 18.751], [-0.458, 6.593, 20.267], [-0.521, 1.454, 21.2], [8.338, 7.537, 21.922], [8.328, 10.108, 22.603], [1.269, 7.627, 19.316], [5.926, 4.767, 11.518], [3.093, 6.834, 20.181], [5.816, 6.198, 13.056], [3.111, 8.498, 12.724], [9.384, 4.301, 13.417], [4.935, 3.614, 14.877], [9.958, 8.894, 15.946], [-0.426, 1.683, 15.41], [1.517, 5.823, 15.605], [7.153, 10.631, 14.403], [7.459, 8.011, 17.865], [6.141, 6.51, 18.269], [7.059, 2.922, 16.877]]}, "run_times": ["melt and quench of 2 cells with the learned potential PET-MAD, 64 runs (157 atoms): 2,923 to 5,324 s each on 4 vCPUs (AMD EPYC, Intel Xeon).", "r²SCAN relaxation, 126 runs (157 atoms): 111 to 1,093 s each on 16 vCPUs (AMD EPYC, Intel Xeon).", "HSE06 single point, 4 runs (157 atoms): 379 to 848 s each on 16 vCPUs (AMD EPYC, Intel Xeon)."]}